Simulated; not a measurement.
{"formula": "Ca2AlNbO6", "space_group": "P2_1/c", "property": "band gap under pressure", "method": {"name": "r²SCAN, from cells of slightly less and more volume with the shape and atoms relaxed, at 0 K", "program": "dft", "known_error": "In our tests of r²SCAN on nine mostly stiff crystals without moments, the gap's dE/d ln V was on average 1.0 eV from the measured one and its dE/dP 7 meV per GPa, though a soft crystal's error per GPa can be many times that."}, "notes": ["The remaining notes are on the crystal's structure and ground state.", "In a wide-gap oxide of Ti, V, Nb, Ta, Mo or W, the gap in r²SCAN is typically 0 to 15% below the measured edge of absorption, by our tests."], "values": {"gap_slope_with_pressure_meV_per_GPa": 15.3, "gap_slope_with_log_volume_eV": -2.89, "least_direct_gap_slope_with_log_volume_eV": -2.87, "hydrostatic_bulk_modulus_GPa": 189}, "structure": {"cell": {"a": 5.36, "b": 5.425, "c": 9.297, "beta": 125.07}, "sites": [["Ca", "4e", 0.2413, 0.0369, 0.749], ["Al", "2a", 0, 0, 0], ["Nb", "2d", 0.5, 0, 0.5], ["O", "4e", 0.1698, 0.2171, 0.4625], ["O", "4e", 0.2449, 0.7085, 0.462], ["O", "4e", 0.3172, 0.0164, 0.245]], "relaxed_in": "r²SCAN", "starting_structure": "a calculated one from the Open Quantum Materials Database"}, "ground_state": {"method": "r²SCAN", "program": "dft", "energy_above_hull_meV_per_atom": 0, "band_gap_eV": 4.03, "magnetic_order": "none"}, "notes_on_the_results": {"notes": ["With 2% less and more volume (steps of 0.02 in ln V), and the shape and atoms relaxed, the pressure changes by +3.94 and −3.62 GPa, which is a bulk modulus of 189 GPa. Each 1% of volume changes a by 0.32%, b by 0.34% and c by 0.34%, and the angles too.", "The r²SCAN gap changes by +58 meV when squeezed and by −58 meV when stretched, so dE/d ln V is −2.89 eV and dE/dP is 15.3 meV per GPa.", "The least direct gap changes by +57 meV when squeezed and by −58 meV when stretched, so its dE/d ln V is −2.87 eV and its dE/dP is 15.2 meV per GPa."]}, "run_times": {"this_property": ["r²SCAN relaxation in a fixed cell, 7 runs (20 atoms, 200 k-points): from 12 s (1 step) to 23 s (4 steps) on 16 vCPUs (AMD EPYC), summing to 2.1 min.", "r²SCAN single point with band energies, 3 runs (20 atoms): from 9 s (48 k-points, bands at 55 k-points) to 10 s (36 k-points, bands at 70 k-points) on 16 vCPUs (AMD EPYC), summing to 28 s.", "Together these used 42 vCPU-minutes."]}}